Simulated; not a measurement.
{"formula": "Ba3SrTa2O9", "space_group": "P6_3/mmc", "property": "barrier to an ion's migration", "of": {"ion": "Ba", "charge": 2, "mechanism": "interstitial", "path": "the easiest that leads in all three directions"}, "method": {"name": "r²SCAN in a supercell, on paths from nudged elastic bands in the learned potential PET-MAD", "program": "The DFT code, with UPET 0.3.1 and ASE 3.30 for the paths", "known_error": "For insulators' own interstitials we have compared only four barriers with measurements, and plain r²SCAN was 0.2 to 0.4 eV too low for F in three fluorites, and 0.06 for Ag in AgBr."}, "notes": ["The barrier is the least energy, above the lowest form of one isolated interstitial, at which the hops that were found join into one network in three directions. The energy to make the interstitial, its binding to other defects, and zero-point motion are left out.", "The supercell has 90 atoms and repeats every 10.4 Å, with the crystal's lattice held. The interstitial is made by adding Ba²⁺, against a uniform background charge, so no polaron goes with it.", "The potential's own figures and the hops' lengths come from structures that the learned potential PET-MAD relaxed and DFT didn't. The potential was trained on r²SCAN, and has no notion of charge.", "An element's sites are numbered in the order in which the structure lists them.", "The search follows a limited number of forms and hops, and can miss a lower path.", "Fixed settings of the search for hops, unless a run says otherwise: BFGS relaxes the defect's forms to 0.015 eV/Å or for 150 steps, whichever comes first. Each hop is first relaxed halfway along, in up to 5 of the roomiest ways past the atoms in between. Only hops that may bear on a barrier, and a few more, get a band, by one of those ways. Another way gets one only if its middle lies below that band's top, so a lower way can be missed. A band starts with 5 to 9 images between its ends, and has springs of 1 eV/Å² and the improved tangent. FIRE moves it to 0.3 eV/Å or for 25 steps, and then, with its top image climbing and looser limits for the others, to 0.04 eV/Å or for 80 steps. A band that passes a resting place is split there. A top image that hasn't settled is then moved on its own, by BFGS. A hop is given up if its ends relax to other places, if over 0.12 eV/Å is left on its top image, or if an atom jumps over 2.2 Å between images. In a larger cell BFGS relaxes each form and saddle to 0.01 eV/Å or for 110 steps, with a saddle kept from moving along its unstable mode, or along its band if none is found. It counts as lost there if its fastest atom's distance to one of its 4 nearest neighbours changes by over 0.3 Å. Any band still running 120 minutes into the search is stopped, and so is any relaxation at 180 minutes.", "Fixed settings of the denser bands in PET-MAD: up to 12 hops that still have no saddle, and may decide the easiest path or the barrier that was asked for, get such bands from two starts, and keep the lower. Those have 7 to 35 images between their ends, whatever number the run has set, and springs of 5 eV/Å². FIRE moves them whole for up to 250 steps, and only then do their top images climb, by BFGS. They are given up 220 minutes into the search, and in this potential the search's other two limits on time are 180 minutes longer than usual.", "Fixed settings of DFT's correction of a hop: it takes up to 10 quasi-Newton steps, which start from the potential's force constants and move no atom over 0.2 Å. They end once the next is predicted to change the energy by under 0.02 eV, or 0.06 after the last that is allowed, and that change is added. A saddle whose first forces reach 0.15 eV/Å (rms) is also tested by a step off it, if any step is left.", "The values leave out spin–orbit coupling.", "The remaining notes are on the crystal's structure and ground state.", "A real form can lie above another if it is made at high pressure or temperature. DFT can also misrank two forms, as r²SCAN puts rutile above anatase, and hcp Co above bcc.", "In a wide-gap oxide of Ti, V, Nb, Ta, Mo or W, the gap in r²SCAN is typically 0 to 15% below the measured edge of absorption, by our tests."], "caution": "Some of these results are doubtful; see the notes after them.", "values": {"barrier_in_all_three_directions_eV": 0.54, "hops_calculated_in_DFT": [{"between": "two like forms of the interstitial", "atoms_move_by_Å": [2.92, 1.58, 1.58], "saddle_above_the_lowest_form_eV": 0.54}, {"between": "two like forms of the interstitial", "atoms_move_by_Å": [4.13, 1.58, 1.58], "saddle_above_the_lowest_form_eV": 0.54}, {"between": "two like forms of the interstitial", "atoms_move_by_Å": [3.52, 1.58, 1.58], "saddle_above_the_lowest_form_eV": 0.54}, {"between": "two like forms of the interstitial", "atoms_move_by_Å": [3.98, 1.58, 1.58], "saddle_above_the_lowest_form_eV": 0.54}], "neighbours_of_the_ion_that_moves_farthest": {"at_the_limiting_saddle": "5 O at 2.47 to 2.87 Å and 1 Sr at 2.92 Å", "nearest_other_atom_there": "O at 3.00 Å", "nearest_O_there_had_they_not_moved": "2.01 to 3.34 Å"}, "by_the_learned_potential_alone": {"barrier_in_all_three_directions_without_size_correction_eV": 0.51, "energies_along_the_limiting_hop_without_size_correction_eV": [0.06, 0.22, 0.36, 0.47, 0.51, 0.5, 0.4, 0.23, 0.06], "limiting_hop_bows_by_Å": 0.6}}, "structure": {"cell": {"a": 6.025, "c": 15.852}, "sites": [["Ba", "2b", 0, 0, 0.25], ["Ba", "4f", "1/3", "2/3", 0.1237], ["Sr", "2a", 0, 0, 0], ["Ta", "4f", "1/3", "2/3", 0.6564], ["O", "6h", 0.5178, 0.0356, 0.25], ["O", "12k", 0.1731, 0.3462, 0.6021]], "relaxed_in": "r²SCAN", "starting_structure": "a calculated one from the Materials Project"}, "ground_state": {"method": "r²SCAN", "program": "dft", "energy_above_hull_meV_per_atom": 15, "magnetic_order": "none"}, "notes_on_the_results": {"notes": ["In PET-MAD the perfect supercell is slightly unstable: relaxed from small random shifts, its atoms end up to 0.32 Å from their sites, and its energy falls by 7.7 meV per atom, or 0.70 eV in all. The hops are those of the distorted supercell, with one of each kind standing for the rest, though sites that should be alike differ by 0.06 eV.", "As the potential relaxes it in this supercell, without DFT, the interstitial is a pair of Ba atoms 3.07 Å apart, in place of one on a site of Ba2.", "The path also needs 1 other kind of hop, with a lower saddle, which this calculation left to the potential.", "The barrier isn't corrected for the strain between the defect and its periodic copies, which is often worth 0.1 eV. The potential's correction, from a cell of 270 atoms (18.1 Å), wasn't applied, since not every form and saddle could be followed into that cell.", "On the potential's interstitial and saddle, r²SCAN found forces of 0.10 eV/Å (rms). Relaxing them in r²SCAN moved atoms by up to 0.10 Å. That took 1 step for the interstitial and 1 step for the saddle.", "Of 11 candidate hops, the potential has a finished band for 8. With no correction for the cell's size, it has the limiting hop's top at 0.51 eV. The lowest hops that this calculation left to the potential are one in which 3 atoms move together, by 1.50, 1.50 and 1.06 Å, with its top at 0.17 eV; one in which 3 atoms move together, by 1.50, 1.50 and 1.44 Å, at 0.17 eV; one in which 4 atoms move together, by 3.65, 3.00, 1.50 and 1.50 Å, at 0.95 eV. Those with no finished band include one of 0.98 Å along ⟨2 −1 0⟩, whose roughly relaxed middle lies at 0.08 eV.", "The easiest path takes 0.54 eV, by a calculation that rests partly on structures which only the potential relaxed.", "In the supercell the potential has 0.54 eV for the saddle that limits its own easiest path, and on the same structures, with no atom moved, a second potential, PET-OMat, has 0.80 eV.", "The remaining notes are on the crystal's structure and ground state.", "The crystal lies 15 meV per atom above another structure of this formula, a measured one (COD 2020162) in space group P6_3/m."]}, "run_times": {"this_property": ["The learned potential PET-MAD, relaxations and nudged elastic bands for an interstitial's hops, then single points of the smaller cell in PET-OMat (91 atoms, at least 8 paths, minima and saddles relaxed again with 271 atoms): 23 min on 16 vCPUs (AMD EPYC).", "The learned potential PET-MAD, finite-difference Hessian to precondition DFT's steps, 5 runs (91 atoms): 89 s to 2.4 min each on 4 vCPUs (AMD EPYC), summing to 9.3 min.", "r²SCAN single point, 10 runs (91 atoms, 1 k-point, charged cell): 26 to 41 s each on 4 vCPUs (AMD EPYC), summing to 6.0 min.", "Together these used 7.1 vCPU-hours."]}}